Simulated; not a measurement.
{"formula": "Li4TaO5", "space_group": "I4/m", "property": "lattice thermal conductivity", "of": {"temperature_K": 300}, "method": {"name": "harmonic phonons by finite displacements in r²SCAN", "program": "Our DFT code for the forces and phonopy 4.13 for the interpolation, with our own scripts for the force constants and sums", "known_error": "In our tests of r²SCAN, 11 of 136 crystals with a measured structure had an imaginary mode, and in 7 crystals whose lowest mode was at 20i to 73i cm⁻¹, VASP's lay within 9 cm⁻¹ of it."}, "notes": ["The electrons are smeared by 0.15 eV, which weakens any anomaly that comes from the Fermi surface.", "The k-points can move a metal's low modes far: in our tests a denser mesh raised one by half in one metal, and made a large imaginary one real in another.", "The spectrum is that of this magnetic state, and weak moments that the real metal lacks could hide an instability.", "The values leave out spin–orbit coupling.", "The remaining notes are on the crystal's structure and ground state.", "Without a U, r²SCAN can turn an insulating oxide or halide with moments into a metal.", "r²SCAN can give a metal moments that are too large, or that the real one lacks, and can choose the wrong order."], "caution": "Some of these results are doubtful; see the notes after them.", "values": {"conductivity_W_per_m_K": null}, "structure": {"cell": {"a": 6.656, "c": 4.074}, "sites": [["Li", "8h", 0.1875, 0.4229, 0], ["Ta", "2a", 0, 0, 0], ["O", "2b", 0, 0, 0.5], ["O", "8h", 0.0838, 0.7176, 0]], "relaxed_in": "r²SCAN", "starting_structure": "a calculated one from the Alexandria database"}, "ground_state": {"method": "r²SCAN", "program": "our DFT code", "energy_above_hull_meV_per_atom": 110, "magnetic_order": "ferromagnetic"}, "notes_on_the_results": {"notes": ["No conductivity was calculated, since the Boltzmann equation needs every phonon to be real.", "The imaginary modes weren't calculated again with more k-points, although too few can make one where the bands are steep.", "There are imaginary modes at 4 of the 4 wavevectors that were calculated. The lowest calculated mode is 211i cm⁻¹ at Γ. It has 52% of its kinetic energy on O, 28% on Ta and 20% on Li, and moves the atoms mostly perpendicular to c. So in r²SCAN the crystal would distort at 0 K, but that functional can invent such a mode in a magnetic metal. In our test it gave a stable ferromagnet (hcp Co) a mode of about 250i cm⁻¹ in two codes, where PBEsol has a real one at 266 cm⁻¹."]}, "run_times": {"this_property": ["Our DFT code, r²SCAN single point, 46 runs (spin-polarised): from 10 s (10 atoms, 768 k-points) to 55 s (20 atoms, 384 k-points) on 16 vCPUs (AMD EPYC), summing to 26 min.", "phonopy, phonon spectrum and thermal properties from given force constants (10 atoms): 2 s on 4 vCPUs (AMD EPYC).", "phonopy, phonon density of states from given force constants (10 atoms): 2 s on 4 vCPUs (AMD EPYC).", "Together these used 6.8 vCPU-hours."]}}